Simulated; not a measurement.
{"formula": "Sr5La5CuNi4O20", "space_group": "P1", "property": "plasma frequency and Fermi velocity", "method": {"name": "r²SCAN+U (U = 3 eV on Cu and 2.4 eV on Ni)", "program": "The DFT code and BoltzTraP2 26.3.1", "known_error": "In our tests on 28 metals, its plasma frequencies missed the measured ones by 13% in the median and were mostly too high, most of all in the magnets Fe and FeSn, at 1.7 and 2.6 times the measured."}, "notes": ["These figures depend on the U, and this method can leave a real Mott insulator metallic.", "These are the figures of the magnetic order that is given, and can change much with that order.", "The remaining notes are on the crystal's structure and ground state.", "r²SCAN+U can choose the wrong magnetic order, or give one to a crystal that really has none."], "caution": "Some of these results are doubtful; see the notes after them.", "structure": {"cell": {"a": 6.768, "b": 8.589, "c": 8.583, "alpha": 90.05, "beta": 67.53, "gamma": 82.69}, "sites": [["Sr", "1a", 0, 0, 0], ["Sr", "1a", -0.001, 0.5992, 0.8026], ["Sr", "1a", 0.0001, 0.2, 0.6033], ["Sr", "1a", 0.0004, 0.3998, 0.2001], ["Sr", "1a", 0.4317, 0.8562, 0.5716], ["La", "1a", 0.4406, 0.2562, 0.7681], ["La", "1a", 0.4429, 0.0553, 0.171], ["La", "1a", 0.4434, 0.4572, 0.3705], ["La", "1a", 0.4444, 0.6549, 0.9673], ["La", "1a", 0.9889, 0.8005, 0.4049], ["Cu", "1a", 0.7245, 0.728, 0.1842], ["Ni", "1a", 0.7183, 0.9277, 0.7856], ["Ni", "1a", 0.7264, 0.3264, 0.9837], ["Ni", "1a", 0.7247, 0.1286, 0.3846], ["Ni", "1a", 0.7251, 0.5266, 0.5846], ["O", "1a", 0.032, 0.8943, 0.6834], ["O", "1a", 0.0548, 0.2914, 0.8856], ["O", "1a", 0.0563, 0.0861, 0.2892], ["O", "1a", 0.0598, 0.5052, 0.4806], ["O", "1a", 0.0616, 0.6962, 0.0895], ["O", "1a", 0.3749, 0.7626, 0.2822], ["O", "1a", 0.3945, 0.5485, 0.6875], ["O", "1a", 0.3974, 0.1727, 0.4816], ["O", "1a", 0.3986, 0.3574, 0.0813], ["O", "1a", 0.4002, 0.9614, 0.8873], ["O", "1a", 0.7107, 0.8314, 0.9844], ["O", "1a", 0.7103, 0.5292, 0.088], ["O", "1a", 0.7098, 0.1238, 0.8862], ["O", "1a", 0.7152, 0.4245, 0.791], ["O", "1a", 0.7137, 0.2304, 0.1838], ["O", "1a", 0.7107, 0.7306, 0.6895], ["O", "1a", 0.7109, 0.0274, 0.5916], ["O", "1a", 0.7202, 0.3269, 0.4859], ["O", "1a", 0.7138, 0.9323, 0.2887], ["O", "1a", 0.7139, 0.6286, 0.388]], "relaxed_in": "r²SCAN+U (U = 3 eV on Cu and 2.4 eV on Ni)", "starting_structure": "a calculated one from the Materials Project"}, "values": {"plasma_frequency_eV": null, "rms_fermi_velocity_1e5_m_per_s": null, "resistivity_times_mean_free_path_1e-16_ohm_m2": null, "spin_polarisation_of_current_percent": null}, "ground_state": {"method": "r²SCAN+U", "program": "dft", "energy_above_hull_meV_per_atom": 2, "magnetic_order": "ferrimagnetic", "kind_of_order_is_decided_in_this_method": false}, "notes_on_the_results": {"notes": ["BoltzTraP2 interpolated the bands from 1996 irreducible k-points. The sums over the Fermi surface are at 300 K, without spin–orbit coupling. The plasma frequency is Drude's, unscreened. All electrons are taken to have one mean free path λ, which isn't calculated. Correlations that make electrons heavier are left out. The figures below failed a check, so they are only a guide, and aren't given as values.", "The plasma frequency is 0.34 eV at 18° from [011], 0.13 at 16° from [1−11] and 0.11 at 13° from [10−1], with a root mean square of 0.22. The root-mean-square velocity is 1.71 × 10⁵ m/s.", "The resistivity times λ is 877 × 10⁻¹⁶ Ω m² at 18° from [011], 4600 at 15° from the normal to the bc plane and 5700 at 24° from [01−1], with a harmonic mean of 2000. A product of over 999 isn't given as a value, since it is only rough, and the k-mesh's noise can make it far too low.", "The mean plasma frequency is 0.22 eV for the majority spin and 0.00 eV for the minority spin, which add in squares. In these sums the two spins have 0.01 and 0.00 states per eV and atom. With one relaxation time, the current's spin polarisation is 100%, in favour of the majority spin.", "With under 0.02 states per eV and atom at the Fermi level the sums are unsure, since the k-meshes may miss or misjudge such small pockets of carriers. The valence and conduction bands overlap by next to nothing, if at all, so the number of carriers depends strongly on the temperature.", "A plasma frequency under 0.2 eV may be mostly the k-mesh's noise.", "The remaining notes are on the crystal's structure and ground state.", "The magnetic order is undecided, since the lowest states are too close to rank with confidence.", "The gap depends on the order: in r²SCAN+U and on the same k-points, another state, with opposed spins and no net moment, has a gap of 0.30 eV.", "The crystal comes out as a metal with its U, which suits insulators: a U favours moments, and an order of charges or orbitals that would open a gap can be missed."]}, "run_times": {"this_property": ["r²SCAN+U single point with band energies, 14 runs (35 atoms, 256 k-points, spin-polarised): from 5.7 min (bands at 91 k-points) to 12 min (bands at 320 k-points) on 16 vCPUs (AMD EPYC), summing to 2.3 h.", "BoltzTraP2, band interpolation and Boltzmann transport, 4 runs (35 atoms, 4 bands): from 2 s (91 irreducible k-points) to 17 s (1,996 irreducible k-points) on 4 vCPUs (AMD EPYC), summing to 25 s.", "Together these used 36 vCPU-hours."]}}